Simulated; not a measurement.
{"formula": "YMn2SiN", "space_group": "Cmcm", "property": "vacancy", "of": {"defect": "Y vacancy", "charge": 0}, "method": {"name": "r²SCAN supercell, relaxed in a fixed cell", "program": "dft", "known_error": "In 25 pure metals the vacancy's energy was 0.3 eV from the measured one on average and up to 1.1 eV off; no alloy or metallic compound was checked, and of magnetic compounds only two oxides, whose O vacancies were 0.3 and 0.9 eV too high."}, "notes": ["It is in an antiferromagnetic supercell of 80 atoms that repeats every 10.0 Å.", "In the compound the chemical potential of Y is at most its element's, and wherever it is lower, the vacancy costs less by as much.", "The remaining notes are on the crystal's structure and ground state.", "r²SCAN can give a metal moments that are too large, or that the real one lacks, and can choose the wrong order."], "values": {"formation_energy_with_its_atom_put_in_its_element_eV": 4.8, "the_same_with_no_atom_moved_eV": 5.38, "element_as": "hcp Y (space group P6_3/mmc, ferromagnetic in r²SCAN, unlike the real metal; the moments lower that metal by about 40 meV per Y atom)", "change_of_net_moment_muB": 0.1}, "structure": {"cell": {"a": 3.497, "b": 11.38, "c": 7.136}, "sites": [["Y", "4c", 0, 0.4641, 0.25], ["Mn", "8f", 0, 0.1616, 0.0518], ["Si", "4c", 0, 0.7375, 0.25], ["N", "4a", 0, 0, 0]], "relaxed_in": "r²SCAN", "starting_structure": "a calculated one from the Alexandria database"}, "ground_state": {"method": "r²SCAN", "program": "dft", "energy_above_hull_meV_per_atom": 88, "magnetic_order": "antiferromagnetic"}, "notes_on_the_results": {"notes": ["Relaxing moves the nearest atoms: 4 N by 0.14 Å outwards.", "A learned potential (PET-OMat) gave DFT its first guess, and found no other low minimum by pushing the atoms around this vacancy."]}, "run_times": {"this_property": ["The learned potential PET-OMat, relaxations of a supercell with a vacancy (79 atoms, 1 defect position): 38 s on 16 vCPUs (Intel Xeon).", "r²SCAN relaxation in a fixed cell, 2 runs (16 k-points, spin-polarised, 4 steps): 45 s (80 atoms) and 66 s (79 atoms) on 16 vCPUs (AMD EPYC).", "r²SCAN single point, 3 runs (spin-polarised): from 33 s (20 atoms, 576 k-points) to 4.0 min (79 atoms, 144 k-points) on 16 vCPUs (AMD EPYC), summing to 5.5 min.", "r²SCAN single point (20 atoms, 64 k-points, spin-polarised): 34 s on 4 vCPUs (Intel Xeon).", "Together these used 2.2 vCPU-hours.", "Its runs, timed or not, include those on the perfect crystal, but not any shared ones behind its element's energy."]}}